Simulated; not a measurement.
{"formula": "Ca2Pt7AlSi3", "space_group": "I-4m2", "property": "optical response and colour of a metal", "method": {"name": "r²SCAN", "program": "dft", "known_error": "In our tests on 21 metals, its reflectance near 633 nm missed the measured one by 4 percentage points in the median, but by 19 to 28 in copper, TiN and AuAl₂, and in an earlier test by 38 in VN."}, "notes": ["The spectrum is that of independent particles, without local fields or spin–orbit coupling. The free electrons' damping isn't calculated, but taken as 0.1 eV. The transitions between bands are smeared by 0.1 eV, and their lifetimes, which would smooth peaks and dips, are left out.", "A reflectance is a flat surface's at normal incidence, and the colour is that of its mirror reflection in daylight. They and ε are means over polarisations. The film is free-standing and has that mean ε, and the sunlight is AM1.5G. The sphere is far smaller than the wavelength, and a value for a range is a mean over photon energy.", "The lowest plasmon is taken as the first energy at which ε₁ rises through zero with an ε₂ under 2, or under 5 if that zero is sharp. The strongest peak of energy loss can lie far higher. Over 8 eV ε₁ often grazes zero, so the plasmon can be many eV wide, and another zero could have counted. Its energy hasn't been tested against measurement."], "structure": {"cell": {"a": 4.015, "c": 27.534}, "sites": [["Ca", "4e", 0, 0, 0.3371], ["Pt", "2a", 0, 0, 0], ["Pt", "4e", 0, 0, 0.2057], ["Pt", "4f", 0, 0.5, 0.0709], ["Pt", "4f", 0, 0.5, 0.5708], ["Al", "2b", 0, 0, 0.5], ["Si", "2c", 0, 0.5, 0.25], ["Si", "4e", 0, 0, 0.1193]], "relaxed_in": "r²SCAN", "starting_structure": "a calculated one, made by putting other elements into a structure from the Materials Project or the Crystallography Open Database and relaxing it with the learned potential PET-OMat"}, "values": {"unscreened_plasma_energy_of_free_electrons_eV": 3.26, "least_unscreened_plasma_energy_over_polarisations_eV": 1.66, "polarisation_of_plasmon_and_onset": "across c", "lowest_plasmon_eV": 16.1, "interband_onset_eV": null, "reflectance_percent": {"450 nm": 55, "550 nm": 59, "633 nm": 58, "650 nm": 58}, "permittivity_at_633_nm": {"ε1": -0.98, "ε2": 26}, "interband_ε2": {"0.5 eV": 30, "0.75 eV": 37, "1 eV": 32, "1.25 eV": 32, "1.5 eV": 32, "2 eV": 25, "3 eV": 11, "5 eV": 6.9}, "plasmonic_quality_−ε1/ε2_at_633_nm": 0.04, "colour_CIELAB": {"L*": 81, "a*": -1, "b*": 4, "C*": 4}, "sunlight_absorbed_by_an_opaque_piece_percent": 42, "daylight_through_a_10_nm_film_percent": 20, "width_of_hyperbolic_range_eV": 0.0, "absorption_of_a_small_sphere_in_water_um2_per_um3": {"400 to 700 nm": 16, "700 to 1350 nm": 4.1}, "mean_interband_ε2_from_800_to_2500_nm": 32}, "ground_state": {"method": "r²SCAN", "program": "dft", "energy_above_hull_meV_per_atom": 44, "magnetic_order": "none"}, "notes_on_the_results": {"notes": ["The free electrons' plasma energy is 3.26 eV (3.8 across c and 1.7 along c). The plasmon is given for light polarised across c, where the crystal conducts best. That polarisation's ε₁ first rises through zero at 0.61 eV, but with an ε₂ of 39 that is too damped to count as a plasmon. The lowest zero that is sharp, or has little loss, is the plasmon at 16.10 eV.", "Up to 8 eV, the mean ε₂ of the transitions between bands has a local peak of 39 at 0.8 eV. For light polarised across c, the ε₂ of the transitions between bands is already over 1 at 0.3 eV, the lowest energy that is looked at, so no onset is given. A clear window, in which it stays under 1 just above the plasmon, is looked for only where the plasmon lies under 5 eV.", "At 633 nm, depending on the polarisation, it reflects 57% across c and 60% along c, a contrast of 2 points by the unrounded values.", "The absorption of a small sphere of it in water has no strong, clear peak between 0.5 and 5 eV, but rises to 61 μm² per μm³ by 5 eV. The sphere's plasmon needs ε₁ near −3.5 and a small ε₂.", "From 6.66 eV to 7.90 eV, ε₁ is negative for one polarisation and positive for another, and that is the widest of several such stretches. But to count as hyperbolic it has to be larger in size than ε₂ in both, and no such range is 0.05 eV wide. Within that stretch it comes nearest at 7.32 eV, where ε is 0.91 + 4.4i across c and −0.72 + 4.9i along c."]}, "run_times": {"this_property": ["r²SCAN single point with independent-particle optics (13 atoms, 256 k-points, 128-point k-mesh for the optics, 194 bands, k·p interpolation between the k-points): 2.1 min on 4 vCPUs (AMD EPYC)."]}}